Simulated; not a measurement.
{"formula": "Lu2Ru3Si5", "space_group": "P4/mnc", "property": "Bader charges", "method": {"name": "r²SCAN, with Bader's analysis of the density", "program": "our DFT code", "known_error": "In our tests on over 100 crystals, our DFT code's and VASP's mean charges of an element differed by 0.01 e in the median, and by about 0.3 e at most, in perchlorates, where our DFT code's match a calculation with all the electrons."}, "notes": ["Sites are numbered by element in the order of the structure's list, and are given only where an element's atoms differ by 0.05 e or more.", "A Bader charge is not an oxidation state: in a salt it's usually smaller, and in an alloy it also counts how the atoms share the space.", "Our own script averages the atoms' charges, and gives any maximum of the density on a bond between two like atoms of a non-metal or metalloid to those atoms.", "Electrons between the atoms, as in an electride, count as an atom's unless the density has a maximum there."], "caution": "The crystal's structure or ground state is in some doubt; see the notes after the results.", "structure": {"cell": {"a": 10.617, "c": 5.514}, "sites": [["Lu", "8h", 0.072, 0.2366, 0], ["Ru", "4d", 0, 0.5, 0.25], ["Ru", "8h", 0.3561, 0.6251, 0], ["Si", "4e", 0, 0, 0.2439], ["Si", "8g", 0.1739, 0.6739, 0.25], ["Si", "8h", 0.1805, 0.4745, 0]], "relaxed_in": "r²SCAN", "starting_structure": "a measured one from the Crystallography Open Database"}, "values": {"mean_charges_e": {"Lu": 1.65, "Ru": -1.07, "Si": -0.02}, "charges_of_unlike_sites_e": {"Ru1": -1.12, "Ru2": -1.04, "Si1": -0.29, "Si2": -0.13, "Si3": 0.22}, "mean_basin_volumes_Å3": {"Lu": 14.0, "Ru": 18.0, "Si": 14.7}}, "ground_state": {"method": "r²SCAN", "program": "our DFT code", "energy_above_hull_meV_per_atom": 0, "magnetic_order": "none"}, "notes_on_the_results": {"notes": ["The remaining notes are on the crystal's structure and ground state.", "Learned potentials relaxed some other structures of this formula and put them higher, and DFT didn't calculate them, so one may still be lower."]}, "run_times": {"this_property": ["Our DFT code, r²SCAN single point with Bader charges (40 atoms, 160 k-points): 96 s on 16 vCPUs (Intel Xeon)."]}}